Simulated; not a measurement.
{"film": "amorphous Ga–Zn oxide (Ga:Zn = 1:1)", "defect": "one added H", "series": "Added H atoms in amorphous Ga–Zn oxide (Ga:Zn = 1:1), from site to site", "method": "Plane-wave PAW DFT in our DFT code, at the one k-point (¼, ¼, ¼) and at the film's own fixed lattice. r²SCAN found the structures, with the middle of a smooth cutoff at 330 eV in the searches and then at 540 eV. HSE06, DD-PBE0 and HISS are single points at those structures, at 510 eV. DD-PBE0 has 1/ε∞ = 0.306 of exact exchange, by the film's calculated ε∞, and HISS is a double range-separated hybrid. An even number of electrons was relaxed without spin, and then tested for a lower magnetic state in r²SCAN, but in the hybrids only at saddles with a narrow gap. \"HSE06, relaxed\" is no single point, but has each structure converged again in HSE06. At each charge DFT relaxed starting structures about the site, and for a full shell that stayed there a learned potential proposed more. The lowest form at the site was taken, which needn't be the lowest in the cell. Where hops were searched, it then settled, step by step, into any lower minimum that it reaches with its electrons kept, either over less than 0.2 eV or, if that minimum is no hop away, by a way no higher than its lowest hop. Values are for the settled form unless they say otherwise. H was searched throughout one sphere, of radius 3.5 Å about an O, so its forms lie at different places. At +1 it's a hydroxyl. At −1 it was searched as H⁻ on metal, and separately as a hydroxyl beside two electrons that metals trap within 4.2 Å of the H, and a level takes the lower of those in each method unless it says otherwise. That second search mostly began by drawing two metals together as the O between them made way. It had no learned potential, hops or settling, so how fast its form arises is unknown, and charge 0 wasn't started from it. A formation energy has the Fermi level at the conduction edge, counts O from ½O₂ and H from ½H₂ at rest, and has Kumagai and Oba's correction for a charge's images. A level (q/q′) is the Fermi level at which those charges tie. Levels are counted from the same method's conduction edge in the perfect cell, with its atoms at rest, so a negative one is in the gap and a positive one in the band. That edge is at Γ, from a 2×2×2 mesh. Electrons that spread over more than a quarter of the atoms are the band's, and give no value. Atoms' shares and charges, lengths and harmonic wavenumbers are r²SCAN's. A free energy adds the ideal gas and three modes for each atom that comes or goes, and no other change in the film's vibrations or edges. To see whether the glass itself had relaxed, each full shell's form was undone, with any missing O put back in the best of up to 25 holes. A form one hop away wasn't, and may include such a gain. It's the end of one of the lowest few hops, and others may end lower. In, Ga and Zn count as bonded to O within 2.65, 2.35 and 2.5 Å, and to H within 2.45, 2.2 and 2.25. A bond to O is broken or made if it passes that by 0.15 Å on both sides. Coordinates are in Å from the O, the vacant site, the H or the middle of two H.", "film's_making": "The film is modelled by 8 cubic, periodic and stoichiometric cells of 162 atoms, with no surface and no hydrogen of their own. A learned potential cooled each from a melt, at 10 K/ps from 1,900 to 700 K, at no pressure. r²SCAN relaxed the cells to zero pressure, though a cube keeps a shear stress of about 1 GPa, and aged them: it put a vacancy (neutral, and +2) or a proton at each O, or a hydride beside each metal atom, relaxed, undid that and relaxed again, and kept any form that was over 0.04 eV lower with no O–O or metal–metal bond. A wider search can still find lower ones. A sputtered or ALD film isn't made so, and its structure may differ.", "known_errors": "At 34 sites r²SCAN's search was repeated with twice the effort and another seed. Of their 60 forms, 49 kept their energy within 0.05 eV. Seven came out lower, by up to 0.4 eV (about 30% of r²SCAN's gap), and four higher, by up to 0.75. Forms in five compositions were relaxed again in cells eight times as large, in r²SCAN at the lower cutoff and with no new search. Some bare vacancies then gave their electrons to the band, and fell by 0.4 to 1.5 eV (30% of r²SCAN's gap or more), so the small cell can hold forms that a film wouldn't. They were all three neutral ones whose filled level lay within 0.3 eV of the conduction edge, three of 13 from there to 0.7, and seven of nine at +1 within 0.6, but none of 13 deeper forms. With electrons kept at the defect, 39 levels moved by 0.05 eV (root mean square; 4% of that gap), and 81 formation energies by 0.06, but 20 others, in which more than five atoms move over 0.5 Å, by 0.18 (15%). At the same structures, 16 r²SCAN levels differed in VASP by 0.04 eV, and 40 formation energies by 0.07 (root mean squares; 3 and 5% of the gap). From each method's conduction edge, 29 levels lay on average 0.57 eV higher in r²SCAN than in the RPA with G₀W₀'s edge, and 0.40 higher in HSE06 (19 and 14% of G₀W₀'s gap). DD-PBE0's and HISS's differed from the RPA's by 2 and 5% of it (root mean squares), though their gaps are 17% wider. Those tests were made before the hydroxyl was searched at −1. With about twice the starts its energy stayed within 0.05 eV at 17 of 24 sites, fell at six, by up to 0.3 eV (about 25% of r²SCAN's gap), and rose at one, by 0.4. A site then also starts from the whole cell's other minima, which lowered about one in eight, by a median of 0.3 eV and up to 1.2. Others may be missed by as much. In cells eight times as large, 20 forms with two electrons trapped beside one H were relaxed again too. Five of the nine whose filled level lay over r²SCAN's conduction edge or within 0.3 eV of it gave them to the band, but none of 11 deeper ones. With their electrons kept, their levels moved by 0.05 eV (root mean square; 3% of r²SCAN's gap). With the hydroxyl, 13 r²SCAN levels differed in VASP by 0.02 eV (2% of the gap), and 11 lay on average 0.57 eV over the RPA's, HSE06's 0.36 over, DD-PBE0's 0.04 under and HISS's 0.06 over (19, 12, 1 and 2% of G₀W₀'s gap). The correction for images puts its whole charge at the H, which by a model of two point charges lowers its level by about 0.02 eV.", "lab_check": "We found no measured thermodynamic level or formation energy of this defect in an amorphous film, so those and their trends with composition are unchecked. r²SCAN and HSE06 make H a shallow donor in crystalline ZnO, In₂O₃ and β-Ga₂O₃, as H or muonium is observed to be, while DD-PBE0 and HISS put its (+1/−1) level 0.3 eV under β-Ga₂O₃'s conduction edge. In dense amorphous InGaZnO₄ each method makes the lowest H⁺ stabler than the lowest H⁻ up to the conduction edge, in all eight cells, and in HSE06 no neutral atom was stable at any of 58 sites, as measured carriers and muons imply. A hydroxyl beside two trapped electrons, which was searched after that check, is stabler than the cell's lowest H⁺ at the edge in one of them in DD-PBE0 and HISS, and in none in r²SCAN or HSE06. With no bar set, H⁻'s filled level there (at the 50 or so sites where it stood out from the valence band) was on average 27% shallower in HSE06 than a measured state that grows with H but may be OH's, and 3 to 6% deeper in HISS and DD-PBE0. Five of hydrogen's harmonic wavenumbers in crystalline ZnO and In₂O₃ were 5.3% from measured ones in r²SCAN (root mean square, with the stretches' anharmonicity taken out), which just misses our bar of 5%. HSE06's gap of amorphous InGaZnO₄ is 21% under measured ones, and DD-PBE0's and HISS's are 8 to 9% over.", "cell": {"atoms": "Ga36 Zn36 O90", "side_Å": 12.64, "film's_density_g/cm³": 5.17}, "site": "cell 4, site 82, an O that was chosen at random, apart from its cell's others", "cell's_gap_eV": {"r²SCAN": 1.6, "HSE06": 2.83, "DD-PBE0": 4.1, "HISS": 3.76, "HSE06, relaxed": 2.86}, "calculated_static_permittivity_in_the_correction": 10.8, "charges": [{"charge": "+1", "starting_structures": "52, of which 10 went to another place or bonding", "hydrogen_is": "a hydroxyl", "hydrogen": [{"nearest_O_Å": 0.973, "next_O_Å": 2.1, "between_those_O_Å": 2.96, "nearest_O's_metals": "Ga at 1.86 Å (4 O), Zn at 1.95 Å (4 O)", "Bader_charge_e": 0.62}], "from_the_chosen_site_Å": 3.1, "film's_change": {"furthest_move": "Zn by 2.18 Å", "move_over_0.5_Å": "6 Zn, 1 Ga and 5 O", "bonds_broken": "2 Ga–O and 9 Zn–O", "bonds_made": "1 Ga–O and 10 Zn–O"}, "atoms_within_3.5_Å_xyz": "H 0.00 0.00 0.00; O -0.35 0.04 0.91; O -0.47 -0.02 -2.05; Ga -2.20 0.23 0.92; Zn 0.80 0.29 2.46; O 1.95 -1.79 -0.98; Zn -1.54 1.59 -1.94; O 0.07 2.71 -1.30; O -2.86 1.02 -0.63; O 2.38 -0.84 1.83; Ga 3.06 -0.81 0.10; Zn 0.50 -3.07 -0.65; Ga -1.46 -1.50 -2.43; Zn 1.05 0.65 -2.98; O -1.27 -2.89 -1.27; O -2.96 -1.44 0.89; O 3.32 1.02 0.05", "H's_wavenumbers_cm⁻¹": [3594, 1020, 574], "formation_energy_eV": {"r²SCAN": -0.44, "HSE06": -0.19, "DD-PBE0": 0.28, "HISS": 0.07, "HSE06, relaxed": -0.17}, "of_which_the_images'_correction_in_r²SCAN_eV": 0.11}, {"charge": "0", "searched_without": "any start from the hydroxyl beside trapped electrons, which with one electron may be a form too, and the lowest", "starting_structures": "2, of which 1 trapped their charge elsewhere in the film and 1 gave electrons to the conduction band", "no_form": "r²SCAN found none here, and the hybrids weren't tried."}, {"charge": "−1", "searched_as": "H⁻ on metal", "starting_structures": "45, of which 9 went to another place or bonding and 2 gave electrons to the conduction band", "hydrogen_is": "H on metal", "hydrogen": [{"nearest_O_Å": 2.647, "its_metals": "Zn at 1.60 Å (3 O), Zn at 1.67 Å (3 O)", "Bader_charge_e": -0.4}], "from_the_chosen_site_Å": 3.07, "film's_change": {"furthest_move": "Zn by 2.16 Å", "move_over_0.5_Å": "2 Zn, 1 Ga and 2 O", "bonds_broken": "4 Zn–O", "bonds_made": "1 Ga–O and 3 Zn–O"}, "atoms_within_3.5_Å_xyz": "H 0.00 0.00 0.00; Zn 0.71 1.14 0.87; Zn -1.16 0.66 -1.00; O -1.51 -2.13 0.46; O -2.59 0.63 0.29; O 2.53 1.01 0.30; O -0.56 -0.18 -2.73; Ga -2.27 -0.81 1.45; O 2.19 -1.26 -1.57; O 1.47 0.54 2.67; O -0.65 2.37 -1.94; O -0.19 2.72 1.58; O -1.35 -0.27 2.93; Ga 2.92 0.44 -1.37; Zn 0.86 -1.51 -2.95; Zn -2.12 2.37 1.36; O 2.71 -1.85 1.20", "H's_wavenumbers_cm⁻¹": [1685, 1204, 567], "highest_filled_Kohn–Sham_level_with_over_8%_on_H,_where_near_or_over_the_valence_edge_eV": {"r²SCAN": -1.64, "HSE06": -2.8, "DD-PBE0": -4.06, "HISS": -3.7, "HSE06, relaxed": -2.81}, "formation_energy_eV": {"r²SCAN": 0.25, "HSE06": 0.01, "DD-PBE0": -0.54, "HISS": -0.44, "HSE06, relaxed": 0.0}, "of_which_the_images'_correction_in_r²SCAN_eV": 0.13, "to_add_for_a_free_energy_eV": {"for its H, against 0.05 bar of H₂": {"100 °C": 0.33}}}, {"charge": "−1", "searched_as": "a hydroxyl beside two trapped electrons", "starting_structures": "84, of which 10 gave electrons to the conduction band, 17 went to another place or bonding and 1 trapped their charge elsewhere in the film. The structure given was relaxed from a minimum of another search in this cell", "hydrogen_is": "a hydroxyl", "hydrogen": [{"nearest_O_Å": 0.974, "next_O_Å": 2.38, "between_those_O_Å": 3.11, "nearest_O's_metals": "Ga at 1.84 Å (4 O), Zn at 1.94 Å (4 O)", "Bader_charge_e": 0.58}], "trapped_electrons": {"of_the_highest_filled_level": "Zn with 3 O has 20% (and gains 0.54 e), Ga with 4 O has 19% (and gains 0.63 e)", "closest_of_those_metals": "Zn–Ga at 2.40 Å, against 2.90 in the perfect film"}, "from_the_chosen_site_Å": 3.28, "film's_change": {"furthest_move": "Zn by 1.26 Å", "move_over_0.5_Å": "4 Zn and 2 O", "bonds_broken": "7 Zn–O", "bonds_made": "5 Zn–O"}, "atoms_within_3.5_Å_xyz": "H 0.00 0.00 0.00; O -0.54 0.19 0.79; Zn 1.33 0.19 -1.90; O -0.58 -0.08 -2.31; Ga -2.36 0.16 0.51; Zn 0.60 0.34 2.36; Ga 2.64 -0.84 -0.17; O 2.13 -0.82 1.66; O -0.10 2.56 -1.33; Zn -1.61 1.53 -2.23; O -2.99 1.19 -0.87; O -2.97 -1.54 0.31; Ga -1.67 -1.52 -2.60; O 2.04 -2.69 -0.88", "H's_wavenumbers_cm⁻¹": [3515, 972, 596], "trapped_electrons'_Kohn–Sham_level_eV": {"r²SCAN": -0.58, "HSE06": -1.28, "DD-PBE0": -2.38, "HISS": -1.85, "HSE06, relaxed": -1.34}, "formation_energy_eV": {"r²SCAN": 0.8, "HSE06": 0.56, "DD-PBE0": 0.01, "HISS": 0.14, "HSE06, relaxed": 0.54}, "of_which_the_images'_correction_in_r²SCAN_eV": 0.12, "relaxed_at_+1,_in_r²SCAN_at_the_lower_cutoff": {"over_the_form_given_at_+1_eV": 0.27, "film's_furthest_atom_from_its_first_place_Å": 1.49}}], "level_(+1/−1)_from_the_conduction_edge_eV": {"r²SCAN": 0.35, "HSE06": 0.1, "DD-PBE0": -0.41, "HISS": -0.25, "HSE06, relaxed": 0.09}, "that_level_with_each_form_at_−1_eV": {"searched as H⁻ on metal": {"r²SCAN": 0.35, "HSE06": 0.1, "DD-PBE0": -0.41, "HISS": -0.25, "HSE06, relaxed": 0.09}, "searched as a hydroxyl beside two trapped electrons": {"r²SCAN": 0.62, "HSE06": 0.38, "DD-PBE0": -0.13, "HISS": 0.03, "HSE06, relaxed": 0.35}}, "stable_charge_at_the_conduction_edge,_before_any_hop": {"r²SCAN": "+1", "HSE06": "+1", "DD-PBE0": "−1", "HISS": "−1", "HSE06, relaxed": "+1"}, "those_methods_agree_on_it": false, "notes": ["At charge +1, the film doesn't go back once the defect is undone, but in r²SCAN stays 0.19 eV over where it began.", "In the first form at −1, the film doesn't go back once the defect is undone, but in r²SCAN stays 0.51 eV over where it began.", "In the second form at −1, the film doesn't go back once the defect is undone, but in r²SCAN stays 0.35 eV over where it began."], "note_on_the_runs": "A run of rough relaxations has up to four, with the time of all and the steps of the longest.", "run_times": ["rough r²SCAN relaxations of a search, in our DFT code, 55 runs (162 to 163 atoms): 83 to 1,857 s each on 4 vCPUs (AMD EPYC, Intel Xeon).", "relaxations with a learned potential, and not DFT, 2 runs (163 atoms): 6 s each on one shared H100.", "r²SCAN relaxation and single point, in our DFT code, 6 runs (162 to 163 atoms): 146 to 300 s each on 8 vCPUs (AMD EPYC, Intel Xeon).", "single points in HSE06, DD-PBE0, HISS, with the search for lower states, in our DFT code, 3 runs (163 atoms): 42 to 76 s each on one H100.", "HSE06 relaxation and single point, in our DFT code, 3 runs (163 atoms): 26 to 34 s each on one H100.", "r²SCAN force constants by finite differences, in our DFT code, 3 runs (163 atoms): 305 to 867 s each on 8 vCPUs (AMD EPYC, Intel Xeon).", "the molecule H₂ in each method, in our DFT code (2 atoms): 50 s on one H200.", "rough r²SCAN relaxations of a search, in our DFT code (162 atoms): 8 s on one H200.", "r²SCAN relaxation and single point, in our DFT code (162 atoms): 13 s on one H200.", "single points in HSE06, DD-PBE0, HISS, with the search for lower states, in our DFT code (162 atoms): 40 s on one H200.", "HSE06 relaxation and single point, in our DFT code (162 atoms): 18 s on one H200.", "single points in r²SCAN, HSE06, DD-PBE0, HISS, with the search for lower states, in our DFT code (162 atoms): 104 s on one H200.", "single points in HSE06, with the search for lower states, in our DFT code (162 atoms): 31 s on one H200."]}